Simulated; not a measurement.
{"formula": "Mg2TiCo5B2", "space_group": "P4/mbm", "property": "Bader charges", "method": {"name": "r²SCAN, with Bader's analysis of the density", "program": "our DFT code", "known_error": "In our tests on over 100 crystals, our DFT code's and VASP's mean charges of an element differed by 0.01 e in the median, and by about 0.3 e at most, in perchlorates, where our DFT code's match a calculation with all the electrons."}, "notes": ["Sites are numbered by element in the order of the structure's list, and are given only where an element's atoms differ by 0.05 e or more.", "A Bader charge is not an oxidation state: in a salt it's usually smaller, and in an alloy it also counts how the atoms share the space.", "Our own script averages the atoms' charges, and gives any maximum of the density on a bond between two like atoms of a non-metal or metalloid to those atoms.", "Electrons between the atoms, as in an electride, count as an atom's unless the density has a maximum there.", "The remaining notes are on the crystal's structure and ground state.", "r²SCAN puts the magnetic metals Cr, Fe and Co too low in energy beside many of their compounds, so one that has been made can seem unstable, most of all where that element is among its competing phases."], "values": {"mean_charges_e": {"Mg": 1.62, "Ti": 1.28, "Co": -0.7, "B": -0.51}, "charges_of_unlike_sites_e": {"Co1": -0.37, "Co2": -0.78}, "mean_basin_volumes_Å3": {"Mg": 5.0, "Ti": 9.5, "Co": 14.3, "B": 8.4}}, "structure": {"cell": {"a": 8.784, "c": 2.799}, "sites": [["Mg", "4g", 0.1774, 0.6774, 0], ["Ti", "2a", 0, 0, 0], ["Co", "2c", 0, 0.5, 0.5], ["Co", "8j", 0.0685, 0.2224, 0.5], ["B", "4g", 0.3792, 0.8792, 0]], "relaxed_in": "r²SCAN", "starting_structure": "a calculated one from the Alexandria database"}, "ground_state": {"method": "r²SCAN", "program": "our DFT code", "energy_above_hull_meV_per_atom": 158, "magnetic_order": "none"}, "run_times": {"this_property": ["Our DFT code, r²SCAN single point with Bader charges (20 atoms, 384 k-points): 2.6 min on 4 vCPUs (Intel Xeon)."]}}